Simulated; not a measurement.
{"formula": "C10H12F6NO2P", "space_group": "P-1", "property": "refractive index and optical absorption", "method": {"name": "r²SCAN+rVV10 by independent particles, moved to HSE06's gap, without excitons, local fields, phonons or spin–orbit coupling", "program": "dft", "known_error": "In our tests on three crystals of molecules or rare-gas atoms the refractive index was 6 to 9% too high, partly because their relaxed cells are denser than the measured ones."}, "notes": ["The onsets rest on HSE06's gap, which is too narrow in such crystals, and leave out excitons, which lower a real edge and so take back much of that error, or reverse it. In our two tests, that gap lay 0.3 and 0.4 eV above the measured edge of absorption.", "Coordinates of k are in the reciprocal axes of the conventional cell.", "The remaining notes are on the crystal's structure and ground state.", "In a crystal of molecules, the gap in r²SCAN+rVV10 was typically 35 to 45% narrower than by G₀W₀ in our tests."], "caution": "Some of these results are doubtful; see the notes after them.", "structure": {"cell": {"a": 6.616, "b": 8.881, "c": 10.527, "alpha": 103.72, "beta": 101.61, "gamma": 93.69}, "sites": [["C", "2i", 0.0059, 0.1049, 0.3621], ["C", "2i", 0.0544, 0.8967, 0.1276], ["C", "2i", 0.0792, 0.3388, 0.0478], ["C", "2i", 0.0698, 0.7897, 0.0063], ["C", "2i", 0.1141, 0.1329, 0.8119], ["C", "2i", 0.1333, 0.0264, 0.6932], ["C", "2i", 0.17, 0.1278, 0.302], ["C", "2i", 0.2411, 0.3679, 0.9866], ["C", "2i", 0.2596, 0.2667, 0.8701], ["C", "2i", 0.385, 0.0621, 0.145], ["H", "2i", -0.0045, 0.1897, 0.4522], ["H", "2i", 0.0688, 0.4189, 0.1408], ["H", "2i", 0.1484, 0.4869, 0.7159], ["H", "2i", 0.2212, 0.7233, 0.8679], ["H", "2i", 0.2598, 0.0508, 0.6467], ["H", "2i", 0.2873, 0.2271, 0.3443], ["H", "2i", 0.2987, 0.5933, 0.6721], ["H", "2i", 0.3515, 0.471, 0.0339], ["H", "2i", 0.3449, 0.0855, 0.047], ["H", "2i", 0.383, 0.2873, 0.8205], ["H", "2i", 0.4724, 0.9623, 0.1387], ["H", "2i", 0.4751, 0.1637, 0.2178], ["P", "2i", 0.3408, 0.683, 0.3905], ["O", "2i", 0.2234, 0.8146, 0.9452], ["O", "2i", 0.2511, 0.5778, 0.7497], ["N", "2i", 0.1954, 0.028, 0.1915], ["F", "2i", 0.0877, 0.6627, 0.3702], ["F", "2i", 0.3144, 0.6624, 0.2315], ["F", "2i", 0.3392, 0.8685, 0.413], ["F", "2i", 0.3376, 0.4975, 0.3698], ["F", "2i", 0.3624, 0.7055, 0.5514], ["F", "2i", 0.4099, 0.297, 0.5873]], "relaxed_in": "r²SCAN+rVV10", "starting_structure": "a measured one from the Crystallography Open Database"}, "values": {"refractive_index_at_long_wavelengths": 1.7, "electronic_permittivity": 2.9, "refractive_index_at_589_nm": 1.77, "refractive_index_at_589_nm_by_polarisation": {"at 46° from b": 1.46, "at 33° from a": 1.87, "another way at 46° from b": 1.95}, "birefringence_at_long_wavelengths": 0.412, "birefringence_at_589_nm": 0.494, "abbe_number": 11, "onset_of_direct_absorption_at_1_per_μm_eV": 3.03, "onset_above_band_gap_eV": 0.05, "onset_of_direct_absorption_at_10_per_μm_eV": 3.16, "direct_absorption_at_589_nm_per_μm": 0, "efficiency_of_an_ideal_solar_cell_0.5_μm_thick_by_direct_absorption_percent": 3.7}, "ground_state": {"method": "r²SCAN+rVV10", "program": "dft", "energy_above_hull_meV_per_atom": 132, "magnetic_order": "none"}, "notes_on_the_results": {"notes": ["Every transition is moved up by 0.73 eV, which makes the least direct gap 3.03 eV, as in HSE06. The band gap in HSE06 is 2.98 eV, and without phonons nothing is absorbed between the two.", "The transition across r²SCAN+rVV10's least direct gap, at a point near k = (0, 0.43, 0.26), is weak: its Kane energy 2|p|²/m is 0.20 eV, as a mean over polarisations. The first transition at that point whose mean Kane energy is 1 eV or more lies 1.41 eV higher.", "Some polarisation reaches 1 per μm at 3.03 eV, but from 3.69 to 4.21 eV none does, and only at 5.47 eV do they all. The first polarisation lies at 38° from a and the last at 33° from b, 78° apart. In between, the strongest absorption falls back to 0.00 per μm, at 3.82 eV.", "Up to 10 eV, the mean ε₂, smoothed by 0.1 eV, has 5 peaks, of which the lowest in energy and the most prominent are 1.0 at 3.2 eV, 4.6 at 4.6 eV, 3.4 at 5.7 eV and 0.67 at 7.9 eV.", "Sunlight (AM1.5G) offers 2.0 mA/cm² above the band gap of 2.98 eV, of which a film 500 nm thick on a mirror, with no reflection at its front, absorbs 1.5. With only the radiative loss of a perfect absorber with that gap, a film's efficiency would be 3.7%.", "A weaker band lies below the main absorption, and the onset at 1 per μm may be either's.", "The remaining notes are on the crystal's structure and ground state.", "Its volume ends 6% smaller than in the measured structure from which it began. The calculation leaves out thermal and zero-point expansion."]}, "run_times": {"this_property": ["HSE06 single point with band energies (64 atoms, 20 k-points, bands at 8 k-points): 68 s on 32 vCPUs (Intel Xeon).", "r²SCAN+rVV10 single point with independent-particle optics (64 atoms, 36 k-points, 263 bands, k·p interpolation between the k-points): 43 s on 16 vCPUs (AMD EPYC).", "r²SCAN+rVV10 single point with independent-particle optics (64 atoms, 36 k-points, 1 k-point for the optics, 82 empty bands): 42 s on 16 vCPUs (Intel Xeon).", "Together these used 59 vCPU-minutes."]}}